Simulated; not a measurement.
{"formula": "ZrSi2", "space_group": "Cmcm", "property": "core-level shift in X-ray photoemission", "of": {"line": "Zr 3d", "reference": "zirconium, in space group 194"}, "method": {"name": "r²SCAN without spin–orbit coupling, with a core electron lifted to the Fermi level on one atom in a supercell of 54 atoms, and the valence electrons relaxed (ΔSCF). Our own script subtracts the reference crystal's result", "program": "VASP 6.6.1", "known_error": "In our tests on 43 lines of metals it missed the measured shifts by 0.3 eV on average, and Pd's and Pt's in intermetallics were about 0.6 too high."}, "notes": ["A positive shift is a higher binding energy than the reference's. The initial-state part is from the level's depth in the ground state, and the screening part is positive where the hole is screened less well than in the reference. Satellites, vibrations and surfaces are left out.", "The level's depth is from the crystal's own cell, and the screening part from two runs of the supercell with the same settings, with the hole and without. There the hole's atom is a species of its own, and the others may have softer PAW files.", "The reference was calculated at its measured structure."], "structure": {"cell": {"a": 3.687, "b": 14.87, "c": 3.666}, "sites": [["Zr", "4c", 0, 0.1059, 0.25], ["Si", "4c", 0, 0.4483, 0.25], ["Si", "4c", 0, 0.7497, 0.25]], "relaxed_in": "r²SCAN", "starting_structure": "a measured one from the Crystallography Open Database"}, "values": {"binding_energy_from_the_fermi_level_eV": 179.09, "binding_energy_shift_eV": 0.29, "initial_state_part_eV": 0.06, "screening_part_eV": 0.23, "counted_from": "the Fermi level", "reference_counted_from": "the Fermi level"}, "ground_state": {"method": "r²SCAN", "program": "our DFT code", "energy_above_hull_meV_per_atom": 0, "magnetic_order": "none"}, "run_times": {"this_property": ["VASP, r²SCAN ground state with its core levels, 2 runs: 44 s (6 atoms, 896 k-points) and 45 s (2 atoms, 5,733 k-points) on 16 vCPUs (AMD EPYC).", "VASP, r²SCAN ΔSCF core-level binding energy from a ground state and a core-hole run, 2 runs: 5.6 min (54 atoms, 32 k-points) and 9.2 min (36 atoms, 48 k-points) on 16 vCPUs (AMD EPYC).", "Together these used 4.3 vCPU-hours.", "Its runs, timed or not, include those on its reference."]}}